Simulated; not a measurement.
{"formula": "KAgThS3", "space_group": "Cmcm", "property": "refractive index and optical absorption", "method": {"name": "r²SCAN+rVV10 by independent particles, moved to HSE06's gap, without excitons, local fields, phonons or spin–orbit coupling", "program": "dft", "known_error": "In our tests on 54 crystals with direct gaps over 1.2 eV, it missed the refractive index measured below the gap by 3% on average, while Abbe numbers were about a quarter too high, and absorption near the edge was often only half the measured."}, "notes": ["The onsets share the error of HSE06's gap. In our tests on 80 compounds of Cu or Ag, HSE06 missed the measured gap by 0.35 eV on average, and was usually too narrow.", "Coordinates of k are in the reciprocal axes of the conventional cell.", "The remaining notes are on the crystal's structure and ground state.", "r²SCAN+rVV10 puts Cu's and Ag's filled d levels too high, so such a compound's gap is typically 0.6 to 1.1 eV too narrow, and can close."], "structure": {"cell": {"a": 4.183, "b": 13.744, "c": 10.691}, "sites": [["K", "4c", 0, 0.2579, 0.25], ["Ag", "4c", 0, 0.5414, 0.25], ["Th", "4a", 0, 0, 0], ["S", "4c", 0, 0.9321, 0.25], ["S", "8f", 0, 0.3689, 0.5476]], "relaxed_in": "r²SCAN+rVV10", "starting_structure": "a calculated one from the Open Quantum Materials Database"}, "values": {"refractive_index_at_long_wavelengths": 2.32, "electronic_permittivity": 5.4, "refractive_index_at_589_nm": 2.45, "refractive_index_at_589_nm_by_polarisation": {"along a": 2.53, "along b": 2.3, "along c": 2.51}, "birefringence_at_long_wavelengths": 0.187, "birefringence_at_589_nm": 0.227, "abbe_number": 14, "onset_of_direct_absorption_at_1_per_μm_eV": 3.6, "onset_above_band_gap_eV": 0.25, "onset_of_direct_absorption_at_10_per_μm_eV": 3.92, "direct_absorption_at_589_nm_per_μm": 0, "efficiency_of_an_ideal_solar_cell_0.5_μm_thick_by_direct_absorption_percent": 1.0}, "ground_state": {"method": "r²SCAN+rVV10", "program": "dft", "energy_above_hull_meV_per_atom": 0, "magnetic_order": "none"}, "notes_on_the_results": {"notes": ["Every transition is moved up by 0.54 eV, which makes the least direct gap 3.40 eV, as in HSE06. The band gap in HSE06 is 3.35 eV, and without phonons nothing is absorbed between the two.", "The transition across r²SCAN+rVV10's least direct gap, at the zone-boundary point k = (0, 1, 0), is weak: its Kane energy 2|p|²/m is 0.11 eV, as a mean over polarisations (0.34 along a, 0.00 along b and 0.00 along c). The first transition at that point whose mean Kane energy is 1 eV or more lies 0.76 eV higher.", "Some polarisation reaches 1 per μm at 3.48 eV, and at 3.73 eV all of them do, a spread of 0.25 eV. By axis, it is first reached at 3.48 eV along a, 3.73 eV along b and 3.68 eV along c.", "Up to 10 eV, the mean ε₂, smoothed by 0.1 eV, has peaks of 9.6 at 4.7 eV and 6.1 at 8.3 eV."]}, "run_times": {"this_property": ["HSE06 single point with band energies (12 atoms, 48 k-points, bands at 2 k-points): 28 s on 16 vCPUs (AMD EPYC).", "r²SCAN+rVV10 single point with independent-particle optics (12 atoms, 81 k-points, 138 bands, k·p interpolation between the k-points): 47 s on 4 vCPUs (AMD EPYC).", "r²SCAN+rVV10 single point with independent-particle optics (12 atoms, 81 k-points, 1 k-point for the optics, 49 empty bands): 34 s on 4 vCPUs (AMD EPYC).", "Together these used 13 vCPU-minutes."]}}